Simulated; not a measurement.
{"formula": "KScGeTe3", "space_group": "P2_1/m", "property": "electric field gradients and quadrupole couplings", "method": {"name": "r²SCAN+rVV10", "program": "dft", "known_error": "In our tests on 74 crystals, 83 quadrupole couplings of various elements lay typically 10% from the measured ones, and within 25% four times in five, though small ones can be far off."}, "notes": ["The gradients are for atoms at rest. Vzz is the tensor's principal value of largest size. A coupling is the size of eQVzz/h, for the isotope's tabulated quadrupole moment Q (Stone, IAEA, INDC(NDS)-0833, 2021). A site's number counts its element's sites in the structure's order.", "Spin–orbit coupling is left out, which can move the gradients at and beside Te. In our tests it moved some heavy elements' by next to nothing, and Bi's in Bi₂Se₃ by over half.", "The remaining notes are on the crystal's structure and ground state.", "Without spin–orbit coupling, a narrow gap in r²SCAN+rVV10 of a compound of Sb, Te, Hg or Tl can be too wide as well as too narrow.", "With spin–orbit coupling a gap in r²SCAN+rVV10 is usually too narrow, so it needn't be nearer the real one than the gap without."], "values": {"sites": {"K": {"Vzz_1e21_V_per_m2": -0.85, "asymmetry": 0.6, "isotope": "39K", "quadrupole_coupling_size_MHz": 1.24, "highest_NQR_line_MHz": 0.658}, "Sc": {"Vzz_1e21_V_per_m2": -0.75, "asymmetry": 0.58, "Vzz_axis": "at 62° to its shortest bond (to Te)", "isotope": "45Sc", "quadrupole_coupling_size_MHz": 3.97, "highest_NQR_line_MHz": 0.82}, "Ge": {"Vzz_1e21_V_per_m2": -5.54, "asymmetry": 0.48, "isotope": "73Ge", "quadrupole_coupling_size_MHz": 26.3, "highest_NQR_line_MHz": 4.29}, "Te1": {"Vzz_1e21_V_per_m2": 37.6, "asymmetry": 0.04}, "Te2": {"Vzz_1e21_V_per_m2": 0.61, "asymmetry": 0.01}, "Te3": {"Vzz_1e21_V_per_m2": -28.6, "asymmetry": 0.6}}}, "structure": {"cell": {"a": 8.949, "b": 4.147, "c": 11.17, "beta": 110.05}, "sites": [["K", "2e", 0.2247, 0.25, 0.2769], ["Sc", "2e", 0.6311, 0.25, 0.1577], ["Ge", "2e", 0.1183, 0.25, 0.5502], ["Te", "2e", 0.119, 0.25, 0.7882], ["Te", "2e", 0.6103, 0.25, 0.8934], ["Te", "2e", 0.6627, 0.25, 0.4316]], "relaxed_in": "r²SCAN+rVV10", "starting_structure": "a calculated one from the Alexandria database"}, "ground_state": {"method": "r²SCAN+rVV10", "program": "dft", "energy_above_hull_meV_per_atom": 12, "magnetic_order": "none"}, "run_times": {"this_property": ["r²SCAN+rVV10 single point with electric field gradients (12 atoms, 120 k-points): 9 s on 16 vCPUs (AMD EPYC)."]}}